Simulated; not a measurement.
{"formula": "Mn2P4O13", "space_group": "C222_1", "property": "relaxed structure and formation energy", "method": {"name": "r²SCAN+U (U = 1.7 eV on Mn)", "program": "dft", "known_error": "On oxides and halides with a U in our tests, it missed measured formation enthalpies by 0.03 eV per atom and volumes by 1% on average. Its competing phases and elements may have used any of our builds. Put on one zero, their energies agreed within 0.13 meV per atom in nine of ten, but about one magnetic run in fifty ended in another state."}, "notes": ["The hull is built from a list of measured and predicted phases of these elements, in the same method. Most of those were relaxed by a learned potential and then loosely by DFT, which in a few left the potential's cell as it was.", "The energies of the metals with a U, and of O₂, F₂ and Cl₂, each have a shift that is fitted to measured formation enthalpies.", "A label such as P1 counts that element's sites, in the structure's order.", "The formation energy is relative to Mn's fitted energy, black P (measured enthalpies usually start from red P or else from white P, which lies higher) and O₂'s fitted energy.", "The relaxed crystal is itself among the listed phases, one from the Materials Project.", "Its gap is called direct or indirect in the zone of the magnetic cell, which is twice as large as the crystal's primitive cell and folds its bands.", "In our tests on oxides, the gap in r²SCAN with a U missed measured ones by 0.5 eV on average, and was about as often too wide as too narrow.", "r²SCAN+U can choose the wrong magnetic order, or give one to a crystal that really has none."], "caution": "Some of these results are doubtful; see the notes after them.", "structure": {"cell": {"a": 6.969, "b": 15.646, "c": 8.225}, "sites": [["Mn", "8c", 0.219, 0.1458, 0.127], ["P", "8c", 0.2238, 0.4399, 0.2773], ["P", "8c", 0.2124, 0.3403, 0.9861], ["O", "4b", 0, 0.4401, 0.25], ["O", "8c", 0.0225, 0.3657, 0.9191], ["O", "8c", 0.1359, 0.1643, 0.3516], ["O", "8c", 0.2046, 0.0823, 0.601], ["O", "8c", 0.2082, 0.0267, 0.1756], ["O", "8c", 0.2125, 0.1291, 0.8917], ["O", "8c", 0.2178, 0.2645, 0.1004]], "relaxed_in": "r²SCAN+U (U = 1.7 eV on Mn)", "before_relaxation": {"source": "a calculated one from the Materials Project", "space_group": "C222_1", "cell": {"a": 7.152, "b": 16.069, "c": 8.259}, "sites": [["Mn", "8c", 0.2303, 0.1454, 0.1371], ["P", "8c", 0.2189, 0.4405, 0.279], ["P", "8c", 0.2221, 0.336, 0.9923], ["O", "4b", 0, 0.4389, 0.25], ["O", "8c", 0.0358, 0.3561, 0.9193], ["O", "8c", 0.1271, 0.1657, 0.3581], ["O", "8c", 0.2053, 0.0857, 0.6062], ["O", "8c", 0.2184, 0.0277, 0.1865], ["O", "8c", 0.2211, 0.1236, 0.9015], ["O", "8c", 0.2356, 0.2631, 0.1097]]}}, "values": {"formation_energy_eV_per_atom": -2.305, "energy_above_hull_meV_per_atom": 40, "band_gap_eV": 1.77, "gap_is_direct": false, "least_direct_gap_eV": 1.78, "density_g_per_cm3": 3.27, "volume_Å3_per_atom": 11.8, "magnetic_order": "antiferromagnetic", "kind_of_order_is_decided_in_this_method": true, "net_moment_μB_per_formula_unit": 0.0, "dimensions_of_bonding": 3, "is_polar": false, "nearest_neighbours_Å": {"P–O": 1.49, "Mn–O": 1.87}, "neighbours": {"Mn": "6 O (5 at 1.87 to 2.16 and 1 at 2.50 Å) [MnO₆ octahedron, uneven bonds, angles 68 to 118°]", "P1 and P2": "4 O at 1.49 to 1.64 Å", "O1": "2 P at 1.58 Å (180° apart)", "O2 and O6": "1 P at 1.49 to 1.50 Å and 1 Mn at 1.95 to 2.16 Å (P–O–Mn 135 to 156°)", "O3": "1 P at 1.53 Å and 2 Mn at 1.96 and 2.50 Å", "O4": "2 P at 1.57 and 1.64 Å (126° apart)", "O5 and O7": "1 P at 1.49 to 1.51 Å and 1 Mn at 1.87 to 1.91 Å (P–O–Mn 148 to 159°)"}, "shortest_distances_of_other_pairs_Å": {"Mn–Mn": 3.66}, "lowest_mixture_of_other_formulas": [{"formula": "MnP3O9", "space_group": "Pccn", "share_of_atoms": 0.684, "formation_energy_eV_per_atom": -2.347, "structure_is_from": "the Materials Project"}, {"formula": "MnPO4", "space_group": "P2_1/c", "share_of_atoms": 0.316, "formation_energy_eV_per_atom": -2.34, "structure_is_by_analogy": true}], "energy_above_that_mixture_meV_per_atom": 40}, "notes_on_the_results": {"notes": ["DFT reaches this structure both by itself and after a learned potential has taken the relaxation's first steps. No distortion of lower symmetry was looked for, except any that an order of spins or orbitals brings, so the crystal may be unstable against one.", "Through its 6 O, Mn shares an edge with 1 Mn, and corners with 6 P. Through its 4 O, P1 shares corners with 2 Mn and 2 P (P–O–P 126 to 180°). Through its 4 O, P2 shares corners with 4 Mn and 1 P (P–O–P 126°).", "Another structure of this formula, one from the Materials Project in space group P2_1/c, lies 30 meV per atom below the crystal. That structure has a formation energy of −2.335 eV per atom and 12.3 Å³ per atom, and is listed with 76 atoms in its primitive cell. On its own mesh of k-points, that structure's gap is 1.8 eV in r²SCAN+U (a full calculation may find another magnetic order, and a gap that differs by about 1 eV).", "Occupations of the d shells' natural orbitals, out of 1 for each spin, with U = 1.7 eV on Mn: Mn, majority 0.99 × 4, 0.40 and minority 0.23, 0.11, 0.08, 0.07, 0.05.", "The electrons with a U may settle in several states, and this is the lowest that a search found in this cell."]}, "run_times": {"relaxation_and_ground_state": ["The learned potential PET-OMat, first guess at the structure, which DFT may not use (38 atoms): 9 s on 4 vCPUs (Intel Xeon).", "r²SCAN+U single point, 22 runs (spin-polarised): from 11 s (38 atoms, 24 k-points, light settings) to 85 s (38 atoms, 96 k-points) on 16 vCPUs (AMD EPYC), summing to 8.9 min.", "r²SCAN+U search for the lowest filling of the orbitals, 3 runs (spin-polarised, light settings): from 39 s to 88 s (both of those: 38 atoms, 6 k-points) on 4 vCPUs (AMD EPYC), summing to 3.3 min.", "r²SCAN+U relaxation, 2 runs (38 atoms, spin-polarised, 8 steps): 31 s (24 k-points) and 38 s (3×3×3 k-mesh) on 16 vCPUs (AMD EPYC).", "r²SCAN+U single point with band energies, 2 runs (76 atoms, 48 k-points, spin-polarised): 63 s (bands at 23 k-points) and 78 s (bands at 8 k-points) on 16 vCPUs (AMD EPYC).", "Together these used 3.5 vCPU-hours."]}}